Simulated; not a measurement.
{"subject": "Segregation of Mo to the coincidence interface of Ru(0001) with Ti(0001)", "series": ["Guests at the coincidence interface of Ru(0001) with Ti(0001), in which the guest changes", "Mo at the interfaces of Ru (hcp), in which the other material or the faces that meet changes"], "method": "Plane-wave PAW r²SCAN, at a cutoff of 450 eV, with no spin–orbit coupling, zero-point energy or entropy. The periodic cell has 148 sites and one guest for every 1.01 nm² of the interface, 10.8 Å from its images. Its size is fixed, and its second interface, whose atoms are held, is 12.8 Å away across the Ru. The learned potential PET-MAD proposed forms at the interface from 27 starts. r²SCAN relaxed 7 of those forms, mostly the likeliest to be lowest. The perfect crystal, in a cell of 96 sites, was searched likewise. The starts had the guest both on sites and in holes, and an atom that it replaces goes to the perfect crystal. A guest beside a vacancy wasn't tried, and a large one may lie lower there. Nor was it tried on the sites of the Ti or inside that, where it may lie lower. Relaxations ran to 0.015 eV/Å, looser than the program's default, on 4 k-points with a Gaussian smearing of 0.25 eV. Each energy is a single point on 25 k-points, at a smearing of 0.15 eV, with a search for lower electronic states, extrapolated to no smearing. In those the program solves a few k-points and interpolates to the rest, which isn't its default, and the search's trials take a coarser mesh. The other cells' meshes are about as dense. The other methods are such single points on r²SCAN's lowest structures, scaled to their own volume of Ru: PBEsol (360 eV, lengths × 0.9954) and RPBE (360 eV, lengths × 1.0116). Neighbours are an element's atoms up to 1.25 times as far as its nearest. A Bader charge is left out where the program warned that the basins are ill-defined. A segregation energy is a form's energy less that of the guest's lowest form in the perfect crystal, so a negative one means that the interface binds it. Whether the guest would dissolve or precipitate isn't tested.", "known_errors": "In our tests on 6 cases at interfaces, twice the area moved the lowest segregation energy by 0.04 eV on average (8% of the mean size, and at most 0.11 eV), and the change in the work of separation by 0.07 eV on average (8% of the mean size, and at most 0.18 eV). Harder searches on other potentials found a form over 0.05 eV lower, in the bulk or at the interface, in none of 20 random cases, and on the faces in 4 of 20. None of those tests had a compound wire or SiO2. ", "lab_check": "Too few measurements could be compared to pass or fail our segregation energies at interfaces. Against the only one, a loosely measured enthalpy at Al's interface with Al₂O₃, r²SCAN bound the guest too weakly, by 57% of the measured size.", "clean_interface": {"method": "r²SCAN", "surface_cells_of_wire_and_partner": [16, 13], "angle_between_their_shortest_lattice_vectors_deg": 13.9, "wire_strain_percent": 0, "partner_principal_strains_percent": [2.2, 2.2], "wire_thickness_A": 12.8, "partner_thickness_A": 9.0, "wire_atoms_in_a_full_layer": 16, "wire_atoms_added_at_the_interface": 0, "wires_outer_layers": [{"atoms": 16, "spacing_from_the_partners_first_layer_A": 2.14}], "pairs_across_the_interface": {"Ru-Ti": {"shortest_A": 2.32, "within_3.67_A": {"pairs_per_nm2": 53.3, "mean_A": 2.91}}}, "work_of_separation_J_m2": 5.01, "work_of_parting_one_layer_within_the_wire_J_m2": 4.37, "found_by": "learned potentials' searches over translations and the number of the wire's atoms, with the lowest forms relaxed in r²SCAN. The orientation and termination were chosen, and the interface was kept sharp."}, "in_the_perfect_crystal": [{"form": "in place of Ru", "r²SCAN": {"site_without_the_guest": {"neighbours": "12 Ru at a mean 2.67 Å", "Voronoi_volume_A3": 13.5}, "guest_to_neighbours_A": {"Ru": [2.65, 2.65, 2.65, 2.65, 2.65, 2.65, 2.72, 2.72, 2.72, 2.72, 2.72, 2.72]}, "guest_Voronoi_volume_A3": 13.7, "largest_move_of_the_host_A": 0.02, "guest_Bader_charge_e": 0.85, "guest_Hirshfeld_moment_muB": 0.0}, "PBEsol": {"guest_Hirshfeld_moment_muB": 0.0}, "RPBE": {"guest_Hirshfeld_moment_muB": 0.0}}], "at_the_interface": [{"form": "in place of Ru, 3.2 Å from the plane", "such_places_per_nm2": 2.96, "r²SCAN": {"site_without_the_guest": {"neighbours": "12 Ru at a mean 2.68 Å", "Voronoi_volume_A3": 13.6}, "guest_to_neighbours_A": {"Ru": [2.64, 2.65, 2.67, 2.67, 2.68, 2.7, 2.7, 2.7, 2.71, 2.72, 2.72, 2.73]}, "guest_Voronoi_volume_A3": 13.8, "largest_move_of_the_host_A": 0.03, "guest_Bader_charge_e": 0.85, "guest_Hirshfeld_moment_muB": 0.0, "segregation_energy_eV": -0.12}, "PBEsol": {"guest_Hirshfeld_moment_muB": 0.0}, "RPBE": {"guest_Hirshfeld_moment_muB": 0.0}}, {"form": "in place of Ru, 3.2 Å from the plane", "such_places_per_nm2": 2.96, "r²SCAN": {"site_without_the_guest": {"neighbours": "12 Ru at a mean 2.68 Å", "Voronoi_volume_A3": 13.5}, "guest_to_neighbours_A": {"Ru": [2.63, 2.64, 2.66, 2.67, 2.67, 2.69, 2.71, 2.71, 2.71, 2.71, 2.72, 2.72]}, "guest_Voronoi_volume_A3": 13.7, "largest_move_of_the_host_A": 0.03, "guest_Hirshfeld_moment_muB": 0.0, "segregation_energy_eV": -0.11}}, {"form": "in place of Ru, 3.2 Å from the plane", "such_places_per_nm2": 2.96, "r²SCAN": {"site_without_the_guest": {"neighbours": "12 Ru at a mean 2.67 Å", "Voronoi_volume_A3": 13.5}, "guest_to_neighbours_A": {"Ru": [2.62, 2.64, 2.64, 2.66, 2.68, 2.7, 2.7, 2.71, 2.72, 2.72, 2.72, 2.73]}, "guest_Voronoi_volume_A3": 13.7, "largest_move_of_the_host_A": 0.08, "guest_Bader_charge_e": 0.85, "guest_Hirshfeld_moment_muB": 0.0, "segregation_energy_eV": -0.07}}, {"form": "in place of Ru, 3.2 Å from the plane", "such_places_per_nm2": 2.96, "r²SCAN": {"site_without_the_guest": {"neighbours": "12 Ru at a mean 2.67 Å", "Voronoi_volume_A3": 13.5}, "guest_to_neighbours_A": {"Ru": [2.59, 2.63, 2.64, 2.66, 2.68, 2.7, 2.71, 2.71, 2.72, 2.73, 2.73, 2.74]}, "guest_Voronoi_volume_A3": 13.7, "largest_move_of_the_host_A": 0.06, "guest_Bader_charge_e": 0.85, "guest_Hirshfeld_moment_muB": 0.0, "segregation_energy_eV": -0.03}}, {"form": "in place of Ru, 3.2 Å from the plane", "such_places_per_nm2": 2.96, "r²SCAN": {"site_without_the_guest": {"neighbours": "12 Ru at a mean 2.67 Å", "Voronoi_volume_A3": 13.5}, "guest_to_neighbours_A": {"Ru": [2.65, 2.66, 2.66, 2.66, 2.66, 2.68, 2.69, 2.71, 2.72, 2.72, 2.73, 2.73]}, "guest_Voronoi_volume_A3": 13.7, "largest_move_of_the_host_A": 0.04, "guest_Bader_charge_e": 0.85, "guest_Hirshfeld_moment_muB": 0.0, "segregation_energy_eV": -0.03}}, {"form": "in place of Ru, 3.3 Å from the plane (the tightest site)", "such_places_per_nm2": 0.99, "r²SCAN": {"site_without_the_guest": {"neighbours": "12 Ru at a mean 2.66 Å", "Voronoi_volume_A3": 13.4}, "guest_to_neighbours_A": {"Ru": [2.62, 2.62, 2.62, 2.64, 2.64, 2.64, 2.7, 2.71, 2.71, 2.74, 2.74, 2.74]}, "guest_Voronoi_volume_A3": 13.5, "largest_move_of_the_host_A": 0.02, "guest_Bader_charge_e": 0.85, "guest_Hirshfeld_moment_muB": 0.0, "segregation_energy_eV": 0.01}}, {"form": "in place of Ru, 1.1 Å from the plane (the roomiest site)", "such_places_per_nm2": 2.96, "r²SCAN": {"site_without_the_guest": {"neighbours": "1 Ti at a mean 2.32 Å and 9 Ru at a mean 2.68 Å", "Voronoi_volume_A3": 14.0}, "guest_to_neighbours_A": {"Ti": [2.49], "Ru": [2.53, 2.6, 2.65, 2.66, 2.7, 2.7, 2.72, 2.73, 2.83]}, "guest_Voronoi_volume_A3": 14.4, "largest_move_of_the_host_A": 0.12, "guest_Hirshfeld_moment_muB": 0.0, "segregation_energy_eV": 0.42}}], "lowest_form": {"segregation_energy_eV": {"r²SCAN": -0.12, "PBEsol": -0.13, "RPBE": -0.1}, "agreement": "The methods agree on the sign. In r²SCAN, PBEsol and RPBE the interface binds the guest. They span 0.03 eV, or 23% of the largest."}, "cohesion": {"method": "The cell is parted between its two materials by 13 Å of vacuum, with a dipole correction, and relaxed. The change in the work of separation is the guest's energy on the faces less that in its lowest form at the interface (Rice and Wang's measure), so a positive one strengthens it and a negative one embrittles it. This is ideal brittle parting, with no plasticity, and it matters only as far as the guest gathers there. r²SCAN relaxed 3 of the potential's forms on the faces. The two materials stay joined at the cell's second interface.", "lab_check": "This sort missed its lab check, of the sign of a guest's effect on adhesion. With the guest in the lowest form that counted on either face, r²SCAN (in some cases r²SCAN+rVV10) had the right sign in 12 of 13 cases where it lowers a measured adhesion, and in 6 of 11 where it raises one (3 of 11 before we found values on oxides' faces unsound, and stopped counting them). With the guest kept on the wire's face those were 9 of 13 and 9 of 11. Most of the measurements are loose, and a bare face can be far more reactive than a real one.", "doubts": ["Some of these results are doubtful; see the notes after them."], "with_the_guest_on_the_face_of_the_wire": {"form": "in place of Ru, 2.0 Å beneath the outermost plane of the face of Ru", "r²SCAN": {"site_without_the_guest": {"neighbours": "12 Ru at a mean 2.66 Å", "Voronoi_volume_A3": 13.3}, "guest_to_neighbours_A": {"Ru": [2.56, 2.56, 2.56, 2.69, 2.69, 2.69, 2.71, 2.71, 2.72, 2.72, 2.72, 2.72]}, "guest_Voronoi_volume_A3": 13.4, "largest_move_of_the_host_A": 0.02, "guest_Bader_charge_e": 0.92, "guest_Hirshfeld_moment_muB": 0.0, "change_in_work_function_eV": -0.05, "segregation_energy_eV": -0.44}, "PBEsol": {"guest_Hirshfeld_moment_muB": 0.0}, "RPBE": {"guest_Hirshfeld_moment_muB": 0.0}, "change_in_work_of_separation_eV_per_guest": {"r²SCAN": -0.33, "PBEsol": -0.27, "RPBE": -0.3}, "at_this_coverage": {"r²SCAN": {"J_m2": -0.05, "percent_of_the_clean_work": -1.0}}, "agreement": "The methods agree on the sign. In r²SCAN, PBEsol and RPBE it lowers the work of separation of the interface. They span 0.06 eV, or 18% of the largest."}, "with_the_guest_on_the_face_of_the_other_material": {"form": "added, 1.6 Å beyond the outermost plane of the face of Ti", "r²SCAN": {"guest_to_neighbours_A": {"Ti": [2.33, 2.45, 2.72]}, "largest_move_of_the_host_A": 0.29, "guest_Hirshfeld_moment_muB": 1.41, "change_in_work_function_eV": -0.05, "segregation_energy_eV": 2.0}, "PBEsol": {"guest_Hirshfeld_moment_muB": 0.13}, "RPBE": {"guest_Hirshfeld_moment_muB": 0.66}, "change_in_work_of_separation_eV_per_guest": {"r²SCAN": 2.12}, "at_this_coverage": {"r²SCAN": {"J_m2": 0.34, "percent_of_the_clean_work": 6.7}}}, "notes_on_the_results": {"doubts": ["In r²SCAN, PBEsol and RPBE, on the faces, the cell without the guest is magnetic, and the guest can change its moments.", "The clean Ru parts more easily within itself, so this isn't where the joint would break, and its own atoms may also gain by staying on the other face."]}}, "structure": {"about": "The lowest form at the interface, relaxed in r²SCAN, in Å, from the guest outwards. The interface is normal to z.", "cell": [[10.817, 0.0, 0.0], [-5.408, 9.368, 0.0], [-5.408, 3.123, 21.861]], "atoms": "Mo 0.00 0.00 0.00; Ru 0.04 -1.53 2.15; Ru -1.35 0.76 -2.15; Ru 1.37 0.76 -2.16; Ru 0.01 -1.58 -2.15; Ru 1.40 0.77 2.15; Ru -1.43 0.79 2.15; Ru 1.36 2.33 -0.04; Ru -1.36 2.33 -0.06; Ru -1.34 -2.36 -0.03; Ru -2.72 -0.03 -0.03; Ru 1.38 -2.35 -0.07; Ru 2.73 -0.03 -0.04; Ru -0.02 3.03 2.11; Ru -2.69 -1.58 2.10; Ru 0.02 3.09 -2.16; Ru -2.69 -1.58 -2.16; Ru 2.72 -1.58 -2.16; Ru 2.78 -1.57 2.12; Ti -0.12 0.74 4.23; Ru 0.02 -0.02 -4.30; Ru 1.44 -3.85 2.05; Ru -1.28 -3.88 2.14; Ru 2.72 3.08 2.12; Ru 4.06 0.78 2.12; Ru 0.03 4.65 -0.07; Ru -2.70 3.09 -2.18; Ru 2.72 3.10 -2.16; Ru -4.05 0.75 -2.16; Ru 4.07 0.76 -2.16; Ru -2.80 3.13 2.05; Ru -1.34 -3.92 -2.16; Ru -4.07 2.31 -0.07; Ru 4.07 2.32 -0.05; Ru 1.36 -3.92 -2.18; Ru 0.02 -4.69 -0.07; Ru -4.12 0.77 2.13; Ru 4.08 -2.38 -0.06; Ti 1.80 -1.39 4.28; Ti -1.09 -2.12 4.25; Ru -2.69 -0.02 -4.30; Ru -1.33 2.33 -4.32; Ru 1.36 2.32 -4.32; Ru -1.34 -2.37 -4.30; Ru 2.71 -0.03 -4.32; Ru 1.37 -2.37 -4.33; Ti -3.05 0.06 4.25; Ti 2.71 1.54 4.31; Ru -2.69 4.66 -0.09; Ru 5.41 -0.04 -0.03; Ti -2.12 2.93 4.26; Ti 0.64 3.80 4.26; Ru 5.42 -1.58 -2.15; Ru 4.08 -3.93 -2.18; Ru 5.43 -1.66 2.14; Ru 4.10 -4.03 2.04; Ru -4.04 2.32 -4.32; Ru 4.07 2.32 -4.32; Ru 4.05 -2.36 -4.31; Ru 0.01 -4.72 -4.32; Ti -3.96 -2.71 4.24; Ti 4.80 -0.53 4.23; Ru -1.32 0.77 -6.40; Ru -5.41 3.10 -2.16; Ru 0.00 -1.60 -6.41; Ru 1.36 0.75 -6.43; Ru -5.44 3.16 2.10; Ti 3.92 -3.34 4.25; Ti -1.44 -0.39 6.54; Ti 1.47 0.32 6.59; Ru 5.41 -0.01 -4.31; Ru 2.71 -4.71 -4.31; Ti -5.10 2.20 4.26; Ti -0.58 2.46 6.56; Ti 0.63 -2.57 6.54; Ru -2.70 -1.58 -6.39; Ru 0.02 3.12 -6.44; Ru 2.69 -1.59 -6.44; Ru 6.78 -2.38 -0.03; Ru -4.03 0.76 -6.41; Ru -2.68 3.10 -6.44; Ru 2.71 3.10 -6.43; Ti -3.52 1.78 6.54; Ru -1.35 -3.95 -6.40; Ru 4.07 0.76 -6.43; Ti -2.29 -3.28 6.54; Ti 2.27 3.22 6.58; Ru 1.35 -3.94 -6.44; Ti 3.56 -1.78 6.56; Ti -4.37 -1.10 6.53; Ti -4.49 5.02 4.25; Ru 6.78 -3.93 -2.16; Ru 6.80 -3.98 2.12; Ru 6.76 -2.36 -4.29; Ru 5.41 -4.71 -4.32; Ti -2.70 4.66 6.51; Ti 0.20 5.38 6.53; Ru 5.40 -1.57 -6.40; Ru 4.06 -3.91 -6.44; Ru 0.05 -0.08 -8.58; Ti -0.19 0.81 8.86; Ru -2.59 -0.05 -8.51; Ru -5.39 3.08 -6.44; Ru -1.42 -2.44 -8.51; Ru -1.28 2.31 -8.60; Ru 1.38 2.30 -8.59; Ru 2.72 0.00 -8.59; Ru 1.30 -2.42 -8.61; Ti 1.87 -1.40 8.84; Ti -1.03 -2.08 8.86; Ti -6.43 1.07 6.57; Ru -8.08 4.67 -0.04; Ti -3.10 0.10 8.86; Ti 2.71 1.54 8.88; Ti -5.65 3.93 6.55; Ti -7.36 4.38 4.23; Ti -2.25 2.97 8.81; Ti 0.60 3.73 8.83; Ru -3.98 2.29 -8.61; Ru 4.04 2.31 -8.59; Ru 4.03 -2.31 -8.60; Ru -0.03 -4.76 -8.60; Ti -3.96 -2.79 8.86; Ru 6.76 -3.91 -6.41; Ru 2.71 -4.71 -8.56; Ru 5.44 0.04 -8.58; Ru 8.12 -4.71 -4.31; Ti -5.15 2.27 8.83; Ti -1.45 5.89 8.81; Ti -6.03 -0.60 8.86; Ti -0.30 0.87 -10.73; Ti -0.90 -1.94 -10.72; Ti 1.97 -1.31 -10.70; Ti -4.38 5.12 8.81; Ru 6.74 -2.26 -8.51; Ru 5.40 -4.64 -8.61; Ti -3.28 0.15 -10.72; Ti 2.71 1.54 -10.78; Ti -2.35 3.00 -10.71; Ti 1.11 -4.18 -10.71; Ti 4.79 -0.74 -10.73; Ti 3.97 -3.58 -10.71; Ti 5.55 2.31 -10.70; Ti -7.28 4.41 8.86; Ru 8.05 -4.72 -8.58; Ti 6.91 -2.96 -10.72; Ti 6.03 -5.76 -10.70; Ti 9.05 -4.90 -10.73"}, "run_times": ["relaxations with the learned potential PET-MAD, which propose the guest's sites, 3 runs (96 to 148 atoms): 104 to 179 s each on 16 vCPUs (AMD EPYC, Intel Xeon).", "r²SCAN relaxation, 13 runs (96 to 148 atoms): 79 to 852 s each on 8 vCPUs (AMD EPYC, Intel Xeon).", "r²SCAN single point, with a search for lower electronic states, in the DFT code, 2 runs (96 atoms): 659 to 853 s each on 8 vCPUs (AMD EPYC).", "PBEsol stresses of the perfect crystal, for its lattice, in the DFT code (2 atoms): 13 s on 16 vCPUs (AMD EPYC).", "PBEsol single point, with a search for lower electronic states, in the DFT code, 2 runs (96 atoms): 295 to 467 s each on 8 vCPUs (AMD EPYC).", "RPBE stresses of the perfect crystal, for its lattice, in the DFT code (2 atoms): 13 s on 16 vCPUs (AMD EPYC).", "RPBE single point, with a search for lower electronic states, in the DFT code, 2 runs (96 atoms): 255 to 448 s each on 8 vCPUs (AMD EPYC).", "r²SCAN single point, with a search for lower electronic states, in the DFT code, 8 runs (148 atoms): 1,494 to 4,134 s each on 16 vCPUs (AMD EPYC, Intel Xeon).", "PBEsol single point, with a search for lower electronic states, in the DFT code, 3 runs (148 to 149 atoms): 31 to 82 s each on one H100.", "PBEsol single point, with a search for lower electronic states, in the DFT code (148 atoms): 884 s on 16 vCPUs (Intel Xeon).", "RPBE single point, with a search for lower electronic states, in the DFT code, 3 runs (148 to 149 atoms): 28 to 100 s each on one H100.", "RPBE single point, with a search for lower electronic states, in the DFT code (148 atoms): 2,495 s on 16 vCPUs (Intel Xeon).", "r²SCAN relaxation (148 atoms): 23 s on one H200.", "r²SCAN relaxation, 4 runs (148 to 149 atoms): 29 to 65 s each on one H100.", "r²SCAN single point, with a search for lower electronic states, in the DFT code (148 atoms): 45 s on one H200.", "r²SCAN single point, with a search for lower electronic states, in the DFT code, 2 runs (148 to 149 atoms): 53 to 61 s each on one H100.", "PBEsol single point, with a search for lower electronic states, in the DFT code (148 atoms): 1,338 s on 32 vCPUs (Intel Xeon).", "RPBE single point, with a search for lower electronic states, in the DFT code (148 atoms): 886 s on 32 vCPUs (Intel Xeon)."]}